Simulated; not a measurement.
{"title": "HCl breaking the Ge–Ge dimer bond of (*Ge)₂(*GeI)GeI, on Ge(100)-(2×1), with one I on each dimer atom", "sort": "cleavage of a dimer bond", "process": "chemical etching, by neutral molecules or atoms in a vacuum, with no ions, light or solvent", "equation": "(*Ge)₂(*GeI)GeI + HCl(g) → (*Ge)₂GeICl + *GeHI", "notation": "A star marks an atom that is bound to the rest of the solid, a dot a dangling bond, and (g) one molecule or atom in the gas.", "surface": "Ge(100)-(2×1), with one I on each dimer atom. It was made from the H-ended face, with I in place of each H.", "molecules": ["HCl, hydrogen chloride"], "series": [{"series": "A molecule breaks one of a surface atom's bonds (the proton's relay: none; the surface: Ge(100)-(2×1), with one I on each dimer atom; the site: 1; the bond: to *GeI (a dimer bond); the atom's end groups: I; the atom's bonds to the solid: 3)", "what_changes": "the etchant", "here": "HCl"}, {"series": "A molecule breaks one of a surface atom's bonds (the etchant: HCl; the proton's relay: none; the atom's end groups: I; the atom's bonds to the solid: 3; the kind of bond: one to the solid)", "what_changes": "the surface and its site", "here": "Ge(100)-(2×1), with one I on each dimer atom; site 1; (*Ge)₂(*GeI)GeI; bond to *GeI (a dimer bond)"}], "method": {"slab": "The slab was cut from the bulk crystal, with 7 atomic layers and an H-capped back. The lowest 2 layers and their H are held. For this record DFT relaxed all but the 32 held atoms of the slab's 80 (Ge₅₆H₁₆I₈), in a periodic cell of 11.31 by 11.31 Å at 90° (1.28 nm²) that is 27.5 Å high. The cell's sides and the held atoms' places were set beforehand, with our DFT code, another plane-wave PAW code.", "dft": "Plane-wave PAW DFT in VASP 6.6.1, with a cutoff of 500 eV, a 2×2 mesh of k-points shifted from Γ by 0.5 and 0.5 of a step, Gaussian smearing of 0.01 eV and a dipole correction. Each gas is one molecule in a box, at the same cutoff. The PAW datasets are VASP's Cl_h, Ge_GW, Ge_d, H_GW and I, whose projectors are applied in real space on slabs. Of an element's two, the one with the d shell as valence is for its atoms in the bonds that the search named, those that leave, those bound to N, O or F before the step, and a gas's. Structures were converged on r²SCAN+rVV10's own forces, to 0.045 eV/Å unless a doubt says otherwise, by our optimiser, in which a learned potential only chooses the next point. A few later relaxations took BFGS steps instead. Each energy is then a single point from a fresh start, with its total moment held at a whole number. Where a closed shell on a slab had orbitals that polarise easily, or a narrow gap, a start with opposed moments was tried too, and a triplet if that won, if the gap was narrow or, in r²SCAN+rVV10, if one atom had filled and empty levels close together. A molecule with a small gap was tried at other total moments. Other methods began from r²SCAN+rVV10's moments, and on a slab kept an open shell's total. The lowest state is given, and that search can miss a lower one. The values in HSE06-D3(BJ), rev-vdW-DF2 and RPBE are such single points on r²SCAN+rVV10's structures, and not those methods' own minima or saddles. RPBE has no dispersion term, so can put a state that dispersion binds, as it does a large adsorbed molecule, far too high. Short launches in RPBE start each run, seed its spins, and print the charges of r²SCAN+rVV10's orbitals, which they then hold still. Their energies and forces, of which VASP can warn, aren't used. HSE06's exact exchange is on VASP's coarser grid (PRECFOCK = Fast), which by an estimate puts about 1% of such cases off by 0.02 to 0.05 eV, or over 10% of a small value.", "search": "Paths were searched with the potential PET-MAD (PET-MAD-S 1.6, learned from r²SCAN without spin), with D3(BJ) added. From 1 choice of reacting atoms it relaxed 80 poses with the bonds half made, tried to climb from 3 of them to saddles, and drove the bonds from 26 other starts, and found 0 paths. One of the lowest paths was then tried in DFT. Each saddle has a negative curvature in DFT, and was followed down on both sides. A lower path, or another reaction altogether, may exist. Any barrier between the gas and the path's start wasn't searched for in DFT. Beside those counts, a second search from 23 new starts, with another learned potential, offered DFT one further path. The path that is given came from it. The lowest product was also sought by a second search, from new starts.", "zero_point_terms": "They are harmonic, from the vibrations of 10 atoms at and around the reacting bonds, with all the others held. DFT's are from central differences of 0.03 Å, which soften the turning of an X–H, so that a free H₂'s or HF's reads up to about 200i cm⁻¹. "}, "known_errors": ["Where 17 saddles from the same search were set against experiments, mostly for small molecules on silicon and metals, r²SCAN+rVV10's energy from the gas was off by 0.38 eV on average (70% of their mean size), and too low in 16. Against seven measured activation energies of eliminations from silanes, halodisilanes and germanes in the gas, r²SCAN+rVV10 with zero-point terms was off by 0.18 eV on average (8%), and missed our mark on the changes between like reactions (0.28 eV off, or about 100% of their mean size). On those molecules ωB97M-V (7%) and CCSD(T) (5%) met our marks. The highest step of one atom's removal didn't predict the measured activation energies of eight whole etches of Si and SiO₂, and missed our mark. Three of those, all by halogens or their atoms, had a stage for which no path to a stable product was found, and the other five were off by 0.8 eV on average (about 80%). These checks, and any counts of repeated searches, are from calculations in our DFT code, another code. The quickest 26 of 28 steps that were searched afresh in both codes had the same sort of outcome, though in one a search found only a part of the path. Their r²SCAN+rVV10 barriers and other energies differed by a mean 0.018 eV (under 2%), and by at most 0.05 eV but for two reaction energies (0.13 and 0.28 eV), whose searches probably found different products. The other 2 weren't compared.", "In a random 44 steps with a whole barrier, a harder search from another seed moved that by a mean 0.04 eV (3%), and lowered no highest saddle by over 0.05 eV, but in two it found only a barrier 0.3 or 0.5 eV (5 or 48%) higher. Of eight with a partial or stray path, it lowered one by 1.05 eV (75% of those barriers' mean). Of 11 with no barrier, it gave a saddle in one. ", "Energies are electronic ones, extrapolated to no smearing, with no zero-point, thermal or entropy terms and no spin–orbit coupling. They hold for this slab and coverage, and the slab's size wasn't varied for this case."], "reacting_bonds": {"mechanism_searched": "The reacting Ge atom gains Cl, and the Ge atom from which it parts gains H.", "site_and_mechanism": "directly", "bonds_to_form": ["Ge49–Cl81", "Ge52–H82"], "bonds_to_break": ["Cl81–H82", "Ge49–Ge52"]}, "outcome": "One saddle was found on the path.", "values": [{"quantity": "barrier", "definition": "The energy of the saddle less that of the path's start.", "eV": {"r²SCAN+rVV10": 2.23, "HSE06-D3(BJ)": 2.32, "rev-vdW-DF2": 1.9, "RPBE": 2.77}, "agreement": "The slab's 3 methods with dispersion span 0.42 eV, or 19% of r²SCAN+rVV10's value.", "zero_point_term_to_add_eV": {"r²SCAN+rVV10": -0.06}}, {"quantity": "saddle's energy from the gas", "definition": "The energy of the saddle less that of the reactants apart. It's negative where the saddle lies below the gas's level.", "eV": {"r²SCAN+rVV10": 2.03, "HSE06-D3(BJ)": 2.08, "rev-vdW-DF2": 1.72, "RPBE": 2.78}, "agreement": "The slab's 3 methods with dispersion agree on the sign, and span 0.36 eV, or 18% of r²SCAN+rVV10's value. RPBE, without dispersion, has the same sign as r²SCAN+rVV10.", "zero_point_term_to_add_eV": {"r²SCAN+rVV10": -0.04}}, {"quantity": "reverse barrier", "definition": "The energy of the saddle less that of the path's end.", "eV": {"r²SCAN+rVV10": 0.99, "HSE06-D3(BJ)": 1.11, "rev-vdW-DF2": 0.82, "RPBE": 0.83}, "agreement": "The slab's 3 methods with dispersion span 0.29 eV, or 29% of r²SCAN+rVV10's value.", "zero_point_term_to_add_eV": {"r²SCAN+rVV10": -0.09}}, {"quantity": "adsorption energy", "definition": "The energy of the path's start less that of the reactants apart. It's negative where the gas binds, before it reacts. Only places near the reacting sites were searched.", "eV": {"r²SCAN+rVV10": -0.21, "HSE06-D3(BJ)": -0.24, "rev-vdW-DF2": -0.18, "RPBE": 0.01}, "agreement": "The slab's 3 methods with dispersion agree on the sign, and span 0.06 eV, or 29% of r²SCAN+rVV10's value.", "zero_point_term_to_add_eV": {"r²SCAN+rVV10": 0.02}}, {"quantity": "reaction energy", "definition": "The energy of the path's end less that of the reactants apart. It's negative where the step releases energy. The product is the minimum in which this path ends, and may not be the lowest.", "eV": {"r²SCAN+rVV10": 1.04, "HSE06-D3(BJ)": 0.97, "rev-vdW-DF2": 0.9, "RPBE": 1.95}, "agreement": "The slab's 3 methods with dispersion agree on the sign, and span 0.14 eV, or 13% of r²SCAN+rVV10's value. RPBE, without dispersion, has the same sign as r²SCAN+rVV10.", "zero_point_term_to_add_eV": {"r²SCAN+rVV10": 0.04}}, {"quantity": "reaction energy to the lowest product found", "definition": "The same equation's energy, to the lowest product found, which was built from another halogen's product of this step, and relaxed by DFT. No path to that product was calculated. This case's series take this value. Its route or site: directly. In it Ge49 is bonded to Cl81, Ge41, Ge42 and I73; Ge52 is bonded to H82, Ge45, Ge44 and I76; Cl81 is bonded to Ge49; H82 is bonded to Ge52.", "eV": {"r²SCAN+rVV10": 0.6, "HSE06-D3(BJ)": 0.52, "rev-vdW-DF2": 0.53, "RPBE": 1.55}, "agreement": "The slab's 3 methods with dispersion agree on the sign, and span 0.08 eV, or 13% of r²SCAN+rVV10's value. RPBE, without dispersion, has the same sign as r²SCAN+rVV10."}], "rate_constants": {"about": "log₁₀ of rates in s⁻¹ over one saddle at one site, by harmonic transition-state theory. Each takes its method's energies, and r²SCAN+rVV10's quantum vibrations of the atoms that the zero-point terms cover, with those under 50 cm⁻¹ raised to that. The spread is that of the methods with dispersion. It isn't the whole error, since tunnelling, other paths, anharmonic motion and the other atoms' entropy are left out. None is given where a barrier is too low for the theory, or from a molecule that the method binds by under 3kT. They haven't been checked against measurements, and aren't rates of growth or etching.", "tables": [{"of": "From the gas over the saddle. It's for a free site and an ideal gas at 1 Torr, and holds while adsorbed molecules mostly desorb again. None is given where they would mostly fill the site.", "rates": [{"celsius": 25, "log10_per_second": {"r²SCAN+rVV10": -31.0, "HSE06-D3(BJ)": -31.9, "rev-vdW-DF2": -25.7, "RPBE": -43.7}, "spread_in_decades": 6.2}, {"celsius": 250, "log10_per_second": {"r²SCAN+rVV10": -16.5, "HSE06-D3(BJ)": -17.1, "rev-vdW-DF2": -13.6, "RPBE": -23.8}, "spread_in_decades": 3.5}, {"celsius": 600, "log10_per_second": {"r²SCAN+rVV10": -8.7, "HSE06-D3(BJ)": -9.0, "rev-vdW-DF2": -6.9, "RPBE": -13.1}, "spread_in_decades": 2.1}]}, {"of": "From the path's start over the saddle. The molecule can desorb instead, so this doesn't rank gases by how readily they react.", "rates": [{"celsius": 25, "log10_per_second": {"r²SCAN+rVV10": -25.7, "HSE06-D3(BJ)": -27.2, "rev-vdW-DF2": -20.1, "RPBE": null}, "spread_in_decades": 7.1}, {"celsius": 250, "log10_per_second": {"r²SCAN+rVV10": -10.1, "HSE06-D3(BJ)": -11.0, "rev-vdW-DF2": -6.9, "RPBE": null}, "spread_in_decades": 4.1}]}, {"of": "Backwards from the path's end over the saddle.", "rates": [{"celsius": 25, "log10_per_second": {"r²SCAN+rVV10": -2.4, "HSE06-D3(BJ)": -4.5, "rev-vdW-DF2": 0.5, "RPBE": 0.2}, "spread_in_decades": 5.0}, {"celsius": 250, "log10_per_second": {"r²SCAN+rVV10": 4.3, "HSE06-D3(BJ)": 3.1, "rev-vdW-DF2": 6.0, "RPBE": 5.8}, "spread_in_decades": 2.9}, {"celsius": 600, "log10_per_second": {"r²SCAN+rVV10": 8.0, "HSE06-D3(BJ)": 7.2, "rev-vdW-DF2": 8.9, "RPBE": 8.8}, "spread_in_decades": 1.7}]}]}, "states": {"about": "All of these are r²SCAN+rVV10's, unless a key names another method. An atom's number is its place in the cell, and a bonded neighbour is any atom within about 1.3 times the sum of the covalent radii, which at a saddle can be a mere contact. Energies count from the surface before the step, with any arriving gas far away. An imaginary wavenumber is from DFT's curvature along a direction that the optimiser's model gave, so its size is roughly a lower limit. Stiff vibrations are the harmonic ones above 1300 cm⁻¹, of the atoms around the reacting bonds alone. A slab's gap and edges are those of the whole thin slab at its k-points, surface states and underside included, so they aren't the material's own. Those points omit Γ, so they can overstate even the slab's gap, and serve only to compare states. Where a molecule has no bound empty level, its LUMO is a state of its box. The dipole is the whole cell's, and is positive where its positive end is on top. Bader's charges are left out where their basins were doubtful, and on a slab with covalent bonds between like atoms, where their signs can mislead. Hirshfeld's are on another scale, and are usually several times smaller. ", "in_order": [{"state": "the surface before the step", "is": "a minimum", "lengths_Å": {"Ge49–Ge52": 2.52}, "bonded_neighbours_Å": {"Ge49": "Ge41 2.43, Ge42 2.43, Ge52 2.52, I73 2.52", "Ge52": "Ge45 2.47, Ge44 2.47, Ge49 2.52, I76 2.53"}, "hirshfeld_charges_e": {"Ge49": 0.04, "Ge52": 0.06}, "gap_eV": {"r²SCAN+rVV10": 1.13, "HSE06-D3(BJ)": 1.51}, "band_edges_from_the_vacuum_eV": {"r²SCAN+rVV10": {"highest_filled": -5.55, "lowest_empty": -4.42}, "HSE06-D3(BJ)": {"highest_filled": -5.81, "lowest_empty": -4.3}}, "dipole_e_Å": -0.6}, {"state": "the arriving gas", "is": "a molecule of HCl", "lengths_Å": {"Cl81–H82": 1.28}, "stiff_vibrations_per_cm": [2979], "bonded_neighbours_Å": {"Cl81": "H82 1.28", "H82": "Cl81 1.28"}, "hirshfeld_charges_e": {"Cl81": -0.11, "H82": 0.11}, "homo_lumo_gap_eV": {"r²SCAN+rVV10": 7.79, "HSE06-D3(BJ)": 8.3}}, {"state": "the path's start", "is": "a minimum", "energy_eV": -0.21, "lengths_Å": {"Ge49–Cl81": 5.94, "Ge52–H82": 4.73, "Cl81–H82": 1.29, "Ge49–Ge52": 2.52}, "stiff_vibrations_per_cm": [2868], "bonded_neighbours_Å": {"Ge49": "Ge42 2.43, Ge41 2.43, Ge52 2.52, I73 2.52", "Ge52": "Ge44 2.47, Ge45 2.47, Ge49 2.52, I76 2.53", "Cl81": "H82 1.29", "H82": "Cl81 1.29"}, "hirshfeld_charges_e": {"Ge49": 0.04, "Ge52": 0.06, "Cl81": -0.13, "H82": 0.06}, "gap_eV": {"r²SCAN+rVV10": 1.13, "HSE06-D3(BJ)": 1.51}, "dipole_e_Å": -0.82}, {"state": "the saddle", "is": "a saddle", "energy_eV": 2.03, "lengths_Å": {"Ge49–Cl81": 3.14, "Ge52–H82": 1.84, "Cl81–H82": 1.89, "Ge49–Ge52": 3.06}, "angles_deg": {"H82–Cl81–Ge49": 30, "Ge52–Ge49–Cl81": 64, "Cl81–H82–Ge52": 124, "Ge49–Ge52–H82": 31}, "imaginary_wavenumber_per_cm": 697, "bonded_neighbours_Å": {"Ge49": "H82 1.77, Ge41 2.41, Ge42 2.42, I73 2.51", "Ge52": "H82 1.84, Ge44 2.45, Ge45 2.49, I76 2.50", "Cl81": "Ge50 2.74", "H82": "Ge49 1.77, Ge52 1.84"}, "hirshfeld_charges_e": {"Ge49": 0.09, "Ge52": 0.13, "Cl81": -0.21, "H82": -0.04}, "gap_eV": {"r²SCAN+rVV10": 0.91, "HSE06-D3(BJ)": 1.29}, "dipole_e_Å": -0.68, "other_bonds_since_the_reactants": "Ge50–Cl81 formed"}, {"state": "the path's end", "is": "a minimum", "energy_eV": 1.04, "lengths_Å": {"Ge49–Cl81": 2.21, "Ge52–H82": 1.58, "Cl81–H82": 2.71, "Ge49–Ge52": 3.55}, "stiff_vibrations_per_cm": [1835], "bonded_neighbours_Å": {"Ge49": "Cl81 2.21, Ge42 2.43, Ge41 2.50, I73 2.53", "Ge52": "H82 1.58, Ge44 2.42, Ge45 2.47, I76 2.53", "Cl81": "Ge49 2.21", "H82": "Ge52 1.58"}, "hirshfeld_charges_e": {"Ge49": 0.15, "Ge52": 0.1, "Cl81": -0.13, "H82": -0.1}, "gap_eV": {"r²SCAN+rVV10": 1.1, "HSE06-D3(BJ)": 1.48}, "dipole_e_Å": -0.63}]}, "structures": {"about": "Positions in Å of the reacting groups and the atoms that hold them, with the vacuum along +z. The minima and saddles are r²SCAN+rVV10's. The slab is periodic in its plane, so two bonded atoms may be printed a cell apart.", "the path's start": "Ge41 4.28 4.15 14.04; Ge42 7.16 7.03 14.03; Ge44 7.03 1.50 14.02; Ge45 9.81 4.29 14.02; Ge49 6.13 5.18 15.23; Ge50 9.06 7.92 15.35; Ge52 7.91 3.40 15.33; I73 5.33 6.02 17.46; I76 8.15 3.08 17.83; Cl81 8.08 5.72 20.82; H82 8.11 5.54 19.55", "the saddle": "Ge41 4.25 4.08 13.94; Ge42 7.18 7.08 14.05; Ge44 6.98 1.44 13.98; Ge45 9.85 4.31 14.08; Ge49 5.90 5.35 15.17; Ge50 9.03 7.86 15.54; Ge52 8.04 3.17 15.35; I73 4.61 6.53 16.97; I76 8.13 2.39 17.72; Cl81 8.21 5.86 17.23; H82 7.32 4.72 16.01", "the path's end": "Ge41 4.36 4.14 14.10; Ge42 7.12 7.13 14.05; Ge44 7.03 1.33 13.99; Ge45 9.88 4.28 14.07; Ge49 5.79 5.67 15.47; Ge50 9.05 8.02 15.34; Ge52 8.16 3.02 15.31; I73 3.85 6.65 16.77; I76 7.81 2.51 17.77; Cl81 7.14 5.76 17.22; H82 7.02 4.08 15.10"}, "run_times": ["r²SCAN+rVV10 relaxation in VASP, with the learned potential PET-MAD choosing the steps (80 atoms): 2,426 s on 16 vCPUs (AMD EPYC).", "r²SCAN+rVV10 single point in VASP, after a rough start in RPBE, 11 runs (80 to 82 atoms): 433 to 1,729 s each on 32 vCPUs (AMD EPYC, Intel Xeon).", "search for the step's paths with the learned potential PET-MAD and D3(BJ) (82 atoms): 2,415 s on 16 vCPUs (Intel Xeon).", "starts for a second search with the learned potential PET-MAD and D3(BJ) (82 atoms): 224 s on 8 vCPUs (AMD EPYC).", "searches for saddles and their ends with a learned potential, and not DFT (82 atoms): 44 s on one shared H100.", "single points on a second search's paths with the learned potential PET-MAD and D3(BJ) (82 atoms): 33 s on 4 vCPUs (AMD EPYC).", "r²SCAN+rVV10 relaxation in VASP, with the learned potential PET-MAD choosing the steps, 5 runs (80 to 82 atoms): 399 to 1,190 s each on 32 vCPUs (AMD EPYC, Intel Xeon).", "r²SCAN+rVV10 relaxation of a molecule in VASP, with the learned potential PET-MAD choosing the steps (2 atoms): 57 s on 8 vCPUs (AMD EPYC).", "r²SCAN+rVV10 single point of a molecule in VASP, after a rough start in RPBE (2 atoms): 91 s on 8 vCPUs (AMD EPYC).", "r²SCAN+rVV10 search for saddles and their ends in VASP, with the learned potential PET-MAD choosing the steps (82 atoms): 5,012 s on 32 vCPUs (Intel Xeon).", "search for the lowest product with the learned potential PET-MAD and D3(BJ) (82 atoms): 161 s on 16 vCPUs (AMD EPYC).", "first guesses at the step's saddles with the learned potential PET-MAD and D3(BJ) (82 atoms): 144 s on 16 vCPUs (Intel Xeon).", "relaxations with a learned potential, and not DFT (82 atoms): 30 s on one shared H100.", "checks of the proposed structures with the learned potential PET-MAD and D3(BJ) (82 atoms): 16 s on 8 vCPUs (AMD EPYC).", "r²SCAN+rVV10 relaxation in VASP, by BFGS steps, 2 runs (82 atoms): 1,491 to 1,773 s each on 32 vCPUs (AMD EPYC, Intel Xeon).", "rev-vdW-DF2 single point in VASP, after a rough start in RPBE, 5 runs (80 to 82 atoms): 281 to 1,154 s each on 16 vCPUs (AMD EPYC, Intel Xeon).", "RPBE single point in VASP, after a rough start in RPBE, 5 runs (80 to 82 atoms): 253 to 736 s each on 16 vCPUs (AMD EPYC, Intel Xeon).", "HSE06-D3(BJ) single point in VASP, after a rough start in RPBE, 5 runs (80 to 82 atoms): 671 to 1,288 s each on 32 vCPUs (AMD EPYC, Intel Xeon).", "rev-vdW-DF2 single point of a molecule in VASP, after a rough start in RPBE (2 atoms): 48 s on 8 vCPUs (AMD EPYC).", "RPBE single point of a molecule in VASP, after a rough start in RPBE (2 atoms): 26 s on 8 vCPUs (AMD EPYC).", "HSE06-D3(BJ) single point of a molecule in VASP, after a rough start in RPBE (2 atoms): 37 s on 8 vCPUs (AMD EPYC).", "r²SCAN+rVV10 force constants by finite differences in VASP, 4 runs (80 to 82 atoms): 5,144 to 9,568 s each on 32 vCPUs (AMD EPYC, Intel Xeon).", "r²SCAN+rVV10 force constants by finite differences in VASP (2 atoms): 359 s on 8 vCPUs (AMD EPYC)."]}